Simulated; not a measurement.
{"formula": "C16H18Au2Cl2S2", "space_group": "P2_1/c", "property": "Bader charges", "method": {"name": "r²SCAN+rVV10, with Bader's analysis of the density", "program": "our DFT code", "known_error": "In our tests on over 100 crystals, our DFT code's and VASP's mean charges of an element differed by 0.01 e in the median, and by about 0.3 e at most, in perchlorates, where our DFT code's match a calculation with all the electrons."}, "notes": ["Sites are numbered by element in the order of the structure's list, and are given only where an element's atoms differ by 0.05 e or more.", "A Bader charge is not an oxidation state: in a salt it's usually smaller, and in an alloy it also counts how the atoms share the space.", "Our own script averages the atoms' charges, and gives any maximum of the density on a bond between two like atoms of a non-metal or metalloid to those atoms.", "The values leave out spin–orbit coupling.", "The remaining notes are on the crystal's structure and ground state.", "In a crystal of molecules, the gap in r²SCAN+rVV10 was typically 35 to 45% narrower than by G₀W₀ in our tests."], "caution": "The crystal's structure or ground state is in some doubt; see the notes after the results.", "values": {"mean_charges_e": {"Au": 0.21, "C": -0.05, "H": 0.06, "S": 0.14, "Cl": -0.53}, "charges_of_unlike_sites_e": {"C1": 0.03, "C2": -0.12, "C3": -0.2, "C4": -0.02, "C5": -0.01, "C6": -0.03, "C7": -0.02, "C8": -0.03, "H1": 0.07, "H2": 0.03, "H3": 0.02, "H4": 0.09, "H5": 0.08, "H6": 0.08, "H7": 0.06, "H8": 0.06, "H9": 0.06}, "mean_basin_volumes_Å3": {"Au": 33.0, "C": 10.3, "H": 6.3, "S": 21.2, "Cl": 31.2}}, "structure": {"cell": {"a": 12.07, "b": 8.974, "c": 8.881, "beta": 110.92}, "sites": [["Au", "4e", 0.1858, 0.0241, 0.1274], ["C", "4e", 0.0382, 0.5511, 0.0672], ["C", "4e", 0.0654, 0.0248, 0.7289], ["C", "4e", 0.2865, 0.6213, 0.3746], ["C", "4e", 0.3484, 0.7507, 0.9455], ["C", "4e", 0.3356, 0.5171, 0.3006], ["C", "4e", 0.4618, 0.7281, 0.9444], ["C", "4e", 0.4481, 0.5435, 0.2969], ["C", "4e", 0.5113, 0.6699, 0.3688], ["H", "4e", 0.0161, 0.5498, 0.7487], ["H", "4e", 0.0088, 0.1559, 0.435], ["H", "4e", 0.1204, 0.5771, 0.0472], ["H", "4e", 0.1153, 0.1282, 0.7407], ["H", "4e", 0.3091, 0.6704, 1.0027], ["H", "4e", 0.289, 0.0844, 0.7488], ["H", "4e", 0.5124, 0.6316, 1.0044], ["H", "4e", 0.4, 0.1879, 0.1322], ["H", "4e", 0.4875, 0.4624, 0.2409], ["S", "4e", 0.1447, 0.5996, 0.3929], ["Cl", "4e", 0.232, 0.1351, 0.3737]], "relaxed_in": "r²SCAN+rVV10", "starting_structure": "a measured one from the Crystallography Open Database"}, "ground_state": {"method": "r²SCAN+rVV10", "program": "our DFT code", "energy_above_hull_meV_per_atom": 117, "magnetic_order": "none"}, "notes_on_the_results": {"notes": ["The remaining notes are on the crystal's structure and ground state.", "The crystal's relaxation moved far from the starting structure.", "Its volume ends 6% smaller and its cell's b ends 8% shorter than in the measured structure from which it began. The calculation leaves out thermal and zero-point expansion."]}, "run_times": {"this_property": ["Our DFT code, r²SCAN+rVV10 single point with Bader charges (80 atoms, 54 k-points): 45 s on 16 vCPUs (Intel Xeon)."]}}